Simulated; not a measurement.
{"reaction": "NbH(NMe2)4 → Nb(NMe2)3 + HNMe2", "what": "Reductive elimination of H–NMe2 from tetrakis(dimethylamido)hydridoniobium, in the gas", "ligands": {"NMe2": "dimethylamido"}, "about": "Each species is calculated as one uncharged molecule in vacuum, in its lowest form found, whatever its form in a real solid, liquid or vapour. Molecules are chosen to fill series, and some have never been made.", "series": ["Reductive elimination of H–X from NbHX4, in the gas"], "method": {"program": "The DFT code, in Gaussian basis sets, with all electrons and scalar relativity (X2C).", "structures": "Shapes, conformers and spins were searched with the learned potential OrbMol-v2. The lowest few of each spin were then relaxed in PBE0-D3(BJ), which also gave the harmonic vibrations. That used x2c-TZVPPall on C and H, and the energies' basis on other atoms.", "energies": "Single points on those structures, each with a search for lower electronic states, in x2c-TZVPPall (quadruple zeta from K on) with added diffuse functions, and with no counterpoise correction. Open shells are unrestricted, and so is a singlet where that lowers it. Each species has the spin that is lowest in ωB97M-V, which is the main method. ωB97M(2) is a double hybrid. Its second-order term can fail badly for a partly filled d shell, above all in the first row.", "CCSD(T)": "On restricted Hartree–Fock orbitals, in x2c-TZVPPall, plus MP2's change on going to x2c-QZVPPall with added diffuse functions. Hf to Hg instead have cc-pwCVTZ-PP and cc-pwCVQZ-PP, with core potentials. The valence is correlated, with any shells just under it, and the rest is frozen. It isn't extrapolated to a complete basis.", "thermal_terms": "An ideal gas at 1 bar, of rigid rotors with PBE0-D3(BJ)'s unscaled harmonic vibrations. The entropy of modes under about 100 cm⁻¹ is damped by Grimme's formula. Only one conformer counts, so entropies and free energies of floppy molecules are rough. All the methods share these terms, and the spin–orbit shift.", "charges_and_bond_orders": "Intrinsic charges and spin populations come from the DFT code's own form of intrinsic atomic orbitals, and bond orders are Wiberg–Mayer indices in similar orbitals.", "spin_orbit_coupling": "Its shift is that of self-consistent two-component PBE0, in a triple-zeta basis with spin–orbit core potentials on heavy atoms. A light degenerate radical has its first-order lowering instead, and a free F, Cl or Br atom has its hydride's shift plus that lowering (an atom's from the DFT code's built-in PBE atom)."}, "check_against_measurements": "This reaction counts as unchecked, as the check had too few cases like it. On 16 measured enthalpies of reductive elimination (of H2, CH4, SiH4 or a halogen, mostly from groups 13 and 14), ωB97M-V is off by a mean of 11 kJ/mol (3.7%), and passes the marks that were set beforehand.", "check_of_the_search": "Of 139 random reactions that were searched again, with 2.5 times the effort and other random starts, 0 of 263 species and 2 of 32 saddles came out over 4 kJ/mol lower. The largest fall in a barrier was 41 kJ/mol (13%). The reaction enthalpies moved by a mean of 0.1 kJ/mol (0.04%). That leaves out 1 whose repeat hadn't ended.", "products_less_reactants": {"enthalpy_at_298_K_kJ_per_mol": {"ωB97M-V": 162.0, "PBE0-D3(BJ)": 157.7, "r²SCAN-D4": 171.2, "ωB97M(2)": 175.6, "CCSD(T)": 179.8}, "agreement": "The 5 values agree on its sign. They span 22 kJ/mol, or 14% of ωB97M-V's.", "its_parts_kJ_per_mol": {"ωB97M-V electronic energy": 157.3, "spin–orbit shift": -0.2, "PBE0-D3(BJ) zero-point energy": 3.3, "heating to 298 K": 1.5}, "PBE0-D3(BJ)_entropy_at_298_K_J_per_mol_K": 195, "ωB97M-V_Gibbs_energy_at_1_bar_kJ_per_mol": {"298 K": 104, "500 K": 64, "700 K": 26}, "D3(BJ)_dispersion's_part_of_PBE0's_value_kJ_per_mol": 29.2}, "barrier": {"path": "One step, in the reactant's spin, in which a hydrogen moves from the centre to the ligand, which leaves. No other mechanism was searched, and one may be faster. No saddle in the product's spin was searched, nor the crossing to it, so the real rate may be higher or lower by powers of ten.", "search": "It's the lowest found in 40 tries with the learned potential OrbMol-v2, refined in PBE0-D3(BJ). Only the potential's own saddle, which lies close by, was followed downhill to both sides.", "check_against_measurements": "This reaction counts as unchecked, as the check had too few cases like it. A check on 9 measured activation energies (of β-hydride elimination from alkyls of B, Al and Ga, and of the decay of SiH4, Si2H6 and GeH4) missed its marks, as only 5 gave a saddle in PBE0. With ωB97M-V added for such saddles, 9 of the same cases give one, and ωB97M-V is off by a mean of 10 kJ/mol (6.3%), and most on Si2H6, whose saddle lies under its products. Its changes between like molecules are 83% off, and too few are clear for a verdict.", "notes": ["The saddle is a singlet, and leads to products of that spin or to their complex. Reaching the triplet product needs a change of spin, and a saddle in that spin may lie lower.", "In enthalpy the saddle lies below the separate products, so parting those takes more than this barrier."], "from_the_separate_reactants_to_the_saddle_without_tunnelling": {"enthalpy_at_298_K_kJ_per_mol": {"ωB97M-V": 152.1, "PBE0-D3(BJ)": 146.0, "r²SCAN-D4": 150.4, "ωB97M(2)": 153.9, "CCSD(T)": 151.0}, "agreement": "The 5 values agree on its sign. They span 8 kJ/mol, or 5% of ωB97M-V's.", "its_parts_kJ_per_mol": {"ωB97M-V electronic energy": 158.2, "spin–orbit shift": -0.1, "PBE0-D3(BJ) zero-point energy": -6.7, "heating to 298 K": 0.7}, "PBE0-D3(BJ)_entropy_at_298_K_J_per_mol_K": -2, "ωB97M-V_Gibbs_energy_at_1_bar_kJ_per_mol": {"298 K": 153, "500 K": 154, "700 K": 156}, "D3(BJ)_dispersion's_part_of_PBE0's_value_kJ_per_mol": 2.5}, "saddle_in_PBE0-D3(BJ)": {"imaginary_wavenumber_cm⁻¹": 932, "breaking": [{"bond": "Nb–H", "length_Å": 1.891, "order": 0.46}, {"bond": "Nb–N", "length_Å": 2.164, "order": 0.64}], "forming": [{"bond": "N–H", "length_Å": 1.255, "order": 0.46}], "moving_hydrogen's_intrinsic_charge_e": 0.1, "centre's_intrinsic_charge_e": 0.98, "atoms_Å": "Nb 0.000 0.000 0.000; H 0.638 1.501 -0.957; C 2.585 -0.475 1.227; N 1.181 -0.364 1.545; C 0.886 -0.656 2.917; H 3.195 0.245 1.793; H 2.756 -0.280 0.162; H 2.972 -1.480 1.442; H -0.191 -0.599 3.091; H 1.374 0.054 3.600; H 1.224 -1.664 3.201; C -2.582 -0.234 -1.416; N -1.970 -0.142 -0.112; C -2.926 -0.206 0.958; H -1.821 -0.211 -2.201; H -3.281 0.595 -1.602; H -3.148 -1.170 -1.529; H -3.648 0.623 0.910; H -2.418 -0.149 1.923; H -3.503 -1.142 0.932; C -0.817 3.025 -0.650; N 0.149 2.159 -0.007; C 1.242 2.897 0.591; H -1.573 2.431 -1.163; H -0.342 3.693 -1.383; H -1.323 3.641 0.098; H 0.860 3.559 1.373; H 1.956 2.214 1.049; H 1.771 3.515 -0.149; C 1.214 -1.576 -2.475; N 0.521 -1.482 -1.226; C 0.133 -2.771 -0.704; H 1.491 -0.578 -2.814; H 2.131 -2.182 -2.393; H 0.594 -2.046 -3.255; H -0.557 -3.301 -1.377; H 1.000 -3.426 -0.530; H -0.383 -2.664 0.259"}}, "rates": {"method": "Transition-state theory for this one path, with no tunnelling or recrossing. It's capped where the step or its reverse would outrun the collisions of hard spheres 5 Å across. No saddle in the product's spin was searched, nor the crossing to it, so the real rate may be higher or lower by powers of ten. It's the forward rate alone, in the high-pressure limit, so a small molecule at a reactor's pressure can be far slower, and a surface far faster. The rates aren't checked against measurements, and an error of 10 kJ/mol changes one 8-fold at 300 °C. The methods share their entropies, whose error can be tenfold too, and isn't in the spread.", "200 °C": {"log10_of_the_rate_per_s": {"ωB97M-V": -4.0, "PBE0-D3(BJ)": -3.3, "r²SCAN-D4": -3.8, "ωB97M(2)": -4.2, "CCSD(T)": -3.9}, "spread_across_methods_in_powers_of_ten": 0.9, "in_ωB97M-V": {"set_by": "the saddle", "ΔH_kJ_per_mol": 151, "log10_of_the_prefactor_of_exp(−ΔH/RT)_per_s": 12.7}}, "300 °C": {"log10_of_the_rate_per_s": {"ωB97M-V": -1.0, "PBE0-D3(BJ)": -0.5, "r²SCAN-D4": -0.9, "ωB97M(2)": -1.2, "CCSD(T)": -0.9}, "spread_across_methods_in_powers_of_ten": 0.7, "in_ωB97M-V": {"set_by": "the saddle", "ΔH_kJ_per_mol": 151, "log10_of_the_prefactor_of_exp(−ΔH/RT)_per_s": 12.7}}, "400 °C": {"log10_of_the_rate_per_s": {"ωB97M-V": 1.1, "PBE0-D3(BJ)": 1.5, "r²SCAN-D4": 1.2, "ωB97M(2)": 0.9, "CCSD(T)": 1.1}, "spread_across_methods_in_powers_of_ten": 0.6, "in_ωB97M-V": {"set_by": "the saddle", "ΔH_kJ_per_mol": 150, "log10_of_the_prefactor_of_exp(−ΔH/RT)_per_s": 12.7}}}, "species": [{"species": "NbH(NMe2)4", "name": "tetrakis(dimethylamido)hydridoniobium", "formula": "C8H25N4Nb", "spin": "singlet", "starts_relaxed": {"by the learned potential": 32, "by DFT, until clearly higher": 2}, "in_PBE0-D3(BJ)": {"bonds_to_the_centre": [{"ligand": "H", "count": 1, "distances_Å": {"Nb–H": 1.747}, "bond_order": 0.79, "relaxed_force_constant_N_per_m": 176, "ligand's_intrinsic_charge_e": -0.23}, {"ligand": "NMe2", "count": 4, "distances_Å": {"Nb–N": 1.996}, "bond_order": 0.91, "relaxed_force_constant_N_per_m": 268, "ligand's_intrinsic_charge_e": -0.31}], "angles_degrees": {"H–Nb–N": [72, 115, 129], "N–Nb–N": [97, 98, 100, 104, 116, 142]}, "centre's_charge_e": {"intrinsic": 1.33, "Bader": 2.38}, "dipole_moment_D": 1.73, "highest_filled_level_eV": -5.71, "orbital_gap_eV": 5.35, "zero_point_energy_kJ_per_mol": 878.6, "entropy_at_298_K_J_per_mol_K": 616, "strongest_harmonic_infrared_bands_[cm⁻¹,km/mol]": [[978, 323], [992, 198], [1805, 259], [2970, 495], [2979, 302]], "atoms_Å": "Nb 0.000 0.000 0.000; H 0.389 0.662 -1.569; C 2.633 -0.234 1.366; N 1.226 -0.493 1.495; C 0.861 -1.128 2.729; H 2.999 0.439 2.155; H 2.848 0.244 0.405; H 3.227 -1.158 1.414; H -0.217 -1.300 2.770; H 1.134 -0.514 3.601; H 1.358 -2.102 2.853; C -2.747 -1.346 -0.307; N -1.932 -0.338 0.330; C -2.736 0.523 1.167; H -2.153 -1.963 -0.977; H -3.554 -0.887 -0.895; H -3.222 -1.999 0.440; H -3.515 1.032 0.583; H -2.132 1.290 1.650; H -3.240 -0.054 1.955; C 0.390 3.079 -0.727; N 0.189 1.987 0.187; C 0.162 2.482 1.548; H 0.403 2.719 -1.752; H 1.339 3.599 -0.527; H -0.409 3.828 -0.630; H -0.656 3.201 1.696; H 0.032 1.677 2.274; H 1.100 2.998 1.801; C 0.877 -1.657 -2.586; N 0.422 -1.506 -1.233; C 0.369 -2.785 -0.556; H 0.931 -0.687 -3.073; H 1.871 -2.127 -2.626; H 0.198 -2.300 -3.164; H -0.286 -3.489 -1.090; H 1.364 -3.245 -0.481; H -0.027 -2.691 0.459"}}, {"species": "Nb(NMe2)3", "name": "tris(dimethylamido)niobium", "formula": "C6H18N3Nb", "spin": "triplet", "⟨S²⟩_in_ωB97M-V": 2.009, "spins_tried": ["singlet", "triplet"], "electronic_energies_of_other_low_spins_over_this_one_kJ_per_mol": {"broken-symmetry singlet (a mixture of spins, with ⟨S²⟩ = 0.77 in ωB97M-V)": {"ωB97M-V": 20.7, "PBE0-D3(BJ)": 27.9, "r²SCAN-D4": 21.6, "ωB97M(2)": 23.9}}, "starts_relaxed": {"by the learned potential": 66, "by DFT, until clearly higher": 2}, "in_PBE0-D3(BJ)": {"bonds_to_the_centre": [{"ligand": "NMe2", "count": 2, "distances_Å": {"Nb–N": 1.979}, "bond_order": 0.97, "relaxed_force_constant_N_per_m": 300, "ligand's_intrinsic_charge_e": -0.31}, {"ligand": "NMe2", "count": 1, "distances_Å": {"Nb–N": 1.995}, "bond_order": 0.94, "relaxed_force_constant_N_per_m": 297, "ligand's_intrinsic_charge_e": -0.34}], "angles_degrees": {"N–Nb–N": [110, 111, 126]}, "centre's_charge_e": {"intrinsic": 0.93, "Bader": 1.65}, "centre's_intrinsic_spin_population": 2.08, "dipole_moment_D": 0.53, "highest_filled_level_eV": -4.43, "orbital_gap_eV": 3.55, "zero_point_energy_kJ_per_mol": 638.9, "entropy_at_298_K_J_per_mol_K": 539, "strongest_harmonic_infrared_bands_[cm⁻¹,km/mol]": [[967, 136], [982, 178], [2960, 341], [2973, 349], [3019, 158]], "atoms_Å": "Nb 0.000 0.000 0.000; C 2.578 -0.348 -1.142; N 1.209 -0.733 -1.386; C 1.065 -1.729 -2.408; H 3.022 0.175 -2.000; H 2.639 0.349 -0.292; H 3.214 -1.211 -0.899; H 0.018 -2.022 -2.505; H 1.650 -2.633 -2.182; H 1.402 -1.359 -3.386; C 1.437 0.053 2.677; N 0.510 -0.640 1.820; C 0.145 -1.930 2.349; H 2.361 -0.523 2.841; H 1.003 0.256 3.668; H 1.715 1.018 2.244; H -0.347 -1.840 3.330; H -0.550 -2.436 1.676; H 1.020 -2.584 2.485; C -2.710 -0.179 -1.339; N -1.967 0.145 -0.148; C -2.823 0.438 0.977; H -2.033 -0.407 -2.166; H -3.349 0.657 -1.654; H -3.361 -1.052 -1.185; H -2.227 0.639 1.870; H -3.491 -0.406 1.202; H -3.452 1.317 0.785"}}, {"species": "HNMe2", "name": "dimethylamine", "formula": "C2H7N", "smiles": "CNC", "spin": "singlet"}], "run_times": ["search over shapes, conformers and spins, with the learned potential OrbMol-v2, 3 runs (10 to 38 atoms): 16 to 508 s each on 4 vCPUs (AMD EPYC).", "PBE0-D3(BJ) relaxations and vibrations, in the DFT code, 2 runs (28 to 38 atoms): 480 to 900 s each on 16 vCPUs (AMD EPYC).", "single points in four functionals, with PBE0's charges and bond orders, in the DFT code, 4 runs (28 to 38 atoms): 203 to 623 s each on 16 vCPUs (AMD EPYC).", "PBE0-D3(BJ) relaxations and vibrations, in the DFT code (10 atoms): 17 s on 4 vCPUs (AMD EPYC).", "single points in four functionals, with PBE0's charges and bond orders, in the DFT code (10 atoms): 28 s on 4 vCPUs (AMD EPYC).", "PBE0 single points without and with spin–orbit coupling, in the DFT code, 2 runs (38 atoms): 26 to 64 s each on 16 vCPUs (AMD EPYC).", "CCSD(T) in a triple-zeta basis, and MP2 in a quadruple-zeta one, in the DFT code, 2 runs (28 to 38 atoms): 91 to 121 s each on one H200.", "PBE0 single points without and with spin–orbit coupling, in the DFT code (28 atoms): 133 s on 8 vCPUs (AMD EPYC).", "PBE0 single points without and with spin–orbit coupling, in the DFT code (10 atoms): 4 s on 4 vCPUs (AMD EPYC).", "CCSD(T) in a triple-zeta basis, and MP2 in a quadruple-zeta one, in the DFT code (10 atoms): 11 s on 8 vCPUs (AMD EPYC).", "search for the saddle point, with the learned potential OrbMol-v2 (38 atoms): 2,139 s on 4 vCPUs (AMD EPYC).", "PBE0-D3(BJ) saddle search and vibrations, in the DFT code (38 atoms): 540 s on 16 vCPUs (AMD EPYC).", "CCSD(T) in a triple-zeta basis, and MP2 in a quadruple-zeta one, in the DFT code (38 atoms): 152 s on one H100."]}